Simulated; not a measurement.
{"formula": "V4O5F7", "space_group": "P1", "property": "magnetic ordering temperature, exchange couplings and magnons", "method": {"name": "r²SCAN+U (U = 1 eV on V) fit to collinear orders' energies, with a classical Monte Carlo", "program": "The DFT code and UppASD 6.0.2", "known_error": "On oxides and fluorides with a U it was mostly too low, and came within a quarter of the measured ordering temperature for 7 of 9 in our first test but only 1 of 11 in a second, where it gave 0.1 to 2 times the measured one, and it was far too high for a ferromagnetic iodide."}, "notes": ["These values belong to the calculated collinear order, which may well not be the real one, and another order would have others.", "The couplings are from the energies of collinear orders, with the relaxed crystal held. 27 runs were made, in cells of up to 32 atoms. The k-meshes have 24 to 48 points.", "The magnons are from linear spin-wave theory without anisotropy.", "The Curie–Weiss temperature is much rougher than an ordering temperature, and can have the wrong sign where couplings compete.", "A coupling's neighbours are the number of such pairs that an atom of its first site has, on average.", "With the same couplings, quantum spins S would have mean-field and Curie–Weiss temperatures (S + 1)/S times as large as these classical ones.", "With a U the couplings and magnons may still be too strong. Classical spins order too low, which can hide that in the temperature.", "An element's sites are numbered as they come in the structure.", "The remaining notes are on the crystal's structure and ground state.", "In our tests on five chlorides and bromides, the gap in r²SCAN with a U was up to 1.5 eV too narrow. We have tested no fluoride, whose gap may be several eV too narrow.", "r²SCAN+U can choose the wrong magnetic order, or give one to a crystal that really has none.", "A U can give moments to a compound with one d electron that really has none, as it does the metal SrVO₃, and VO₂, whose ions really pair."], "caution": "Some of these results are doubtful; see the notes after them.", "values": {"neel_temperature_K": 46, "mean_field_temperature_K": 191, "curie_weiss_temperature_K": 125, "model_keeps_the_order": true, "magnon_bandwidth_meV": 200, "fastest_magnon_speed_km_per_s": 5.1, "slowest_magnon_speed_km_per_s": 1.5, "mean_spins_with_what_they_induce_μB": {"V1": 1.0, "V3": 1.0, "V4": 1.0}, "chief_couplings": [{"pair": "V1–V3", "distance_Å": 3.54, "neighbours": 1, "spins": "parallel", "J_meV": 24.2}, {"pair": "V1–V3", "distance_Å": 3.54, "neighbours": 1, "spins": "parallel", "J_meV": 23.3}, {"pair": "V1–V3", "distance_Å": 3.83, "neighbours": 2, "spins": "parallel", "J_meV": 0.9}, {"pair": "V3–V4", "distance_Å": 3.68, "neighbours": 1, "spins": "parallel", "J_meV": 1.2}, {"pair": "V3–V4", "distance_Å": 3.7, "neighbours": 1, "spins": "opposed", "J_meV": 1.0}, {"pair": "V1–V4", "distance_Å": 5.13, "neighbours": 1, "spins": "opposed", "J_meV": -1.1}, {"pair": "V1–V4", "distance_Å": 5.27, "neighbours": 1, "spins": "opposed", "J_meV": -1.9}]}, "structure": {"cell": {"a": 5.134, "b": 5.271, "c": 7.345, "alpha": 90.39, "beta": 90.31, "gamma": 90.04}, "sites": [["V", "1a", 0, 0, 0], ["V", "1a", 0.0198, 0.0082, 0.4866], ["V", "1a", 0.4593, 0.4995, 0.9986], ["V", "1a", 0.523, 0.4978, 0.5003], ["O", "1a", 0.0595, 0.9887, 0.2635], ["O", "1a", 0.1913, 0.2535, 0.5463], ["O", "1a", 0.2652, 0.7418, 0.9648], ["O", "1a", 0.1945, 0.2419, 0.9655], ["O", "1a", 0.7685, 0.6791, 0.4662], ["F", "1a", 0.2681, 0.76, 0.5583], ["F", "1a", 0.3872, 0.4812, 0.2571], ["F", "1a", 0.5816, 0.4459, 0.7557], ["F", "1a", 0.6893, 0.1711, 0.4623], ["F", "1a", 0.7704, 0.6907, 0.0471], ["F", "1a", 0.6879, 0.1916, 0.0488], ["F", "1a", 0.8903, 0.958, 0.7491]], "relaxed_in": "r²SCAN+U (U = 1 eV on V)", "starting_structure": "a calculated one from the Materials Project"}, "ground_state": {"method": "r²SCAN+U", "program": "dft", "energy_above_hull_meV_per_atom": 13, "magnetic_order": "antiferromagnetic", "kind_of_order_is_decided_in_this_method": false}, "notes_on_the_results": {"notes": ["They are fitted to E = −Σ J e·e over pairs of unit vectors, so a positive J favours parallel spins. There are 16 couplings, out to 5.3 Å, which take in those of longer bonds. Of the couplings, 8 are too small to tell from none, and taken as none. The fit has no separate term for 4 bonds within that reach, the shortest at 5.27 Å, so their couplings are either missing or taken in by others. The fit misses the energies by 0.33 meV per spin, where those energies span 35 meV per spin. With only 7 of the couplings it misses by 0.93, so the others may be standing in for something else, and the results are rough.", "All of one atom's couplings add up to: V1 +52.4, V3 +49.5, V4 +3.26 meV. In such a sum each counts as positive where it favours this order. In the model, parallel spins lie 1.4 meV per spin above this order, with the structure held.", "In the model this order is stable against every small turn, so no spiral, canting or other order lies lower.", "Near its ordering temperature its more weakly coupled spins have lost most of their order, which loosens the ties among the rest. So that temperature is from a second Monte Carlo, on a larger sample that is shaped for the stiffness left there. It is only an estimate, and may be the temperature at which the order spreads across one of that sample's layers.", "The remaining notes are on the crystal's structure and ground state.", "The crystal's relaxation moved far from the starting structure.", "Another structure of this formula, one from the Materials Project in space group P1 too but with its atoms arranged differently, lies 8 meV per atom below the crystal.", "The magnetic order is undecided, since the lowest states are too close to rank with confidence.", "The gap depends on the order: in r²SCAN+U and on the same k-points, another state, with a net moment of 1.0 μB per formula unit, has a gap that is 0.05 eV narrower."]}, "run_times": {"this_property": ["r²SCAN+U single point, 27 runs (spin-polarised): from 7 s (16 atoms, 48 k-points) to 35 s (32 atoms, 3×3×3 k-mesh) on 16 vCPUs, summing to 8.2 min.", "UppASD, classical Heisenberg Monte Carlo temperature scan with the model's ground state and spin waves (6 spins and 16 couplings per cell, supercells of some thousands of spins): 39 s on 16 vCPUs (AMD EPYC).", "UppASD, classical Heisenberg Monte Carlo temperature scan on a larger sample (a supercell of some tens of thousands of spins): 2.2 min on 16 vCPUs (AMD EPYC).", "Together these used 3.0 vCPU-hours."]}}